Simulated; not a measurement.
{"formula": "TlMgVCl6", "space_group": "C2/c", "property": "magnetic ordering temperature, exchange couplings and magnons", "method": {"name": "r²SCAN+U+rVV10 (U = 1 eV on V) fit to collinear orders' energies, with a classical Monte Carlo", "program": "The DFT code and UppASD 6.0.2", "known_error": "On oxides and fluorides with a U it was mostly too low, and came within a quarter of the measured ordering temperature for 7 of 9 in our first test but only 1 of 11 in a second, where it gave 0.1 to 2 times the measured one, and it was far too high for a ferromagnetic iodide."}, "notes": ["These values belong to the calculated collinear order, which may well not be the real one, and another order would have others.", "The couplings are from the energies of collinear orders, with the relaxed crystal held. 13 runs were made, in cells of up to 36 atoms. The k-meshes have 12 to 24 points.", "The Curie–Weiss temperature is much rougher than an ordering temperature, and can have the wrong sign where couplings compete.", "With the same couplings, quantum spins S would have mean-field and Curie–Weiss temperatures (S + 1)/S times as large as these classical ones.", "With a U the couplings and magnons may still be too strong. Classical spins order too low, which can hide that in the temperature.", "The values leave out spin–orbit coupling.", "The remaining notes are on the crystal's structure and ground state.", "In our tests on five chlorides and bromides, the gap in r²SCAN with a U was up to 1.5 eV too narrow.", "r²SCAN+U+rVV10 can choose the wrong magnetic order, or give one to a crystal that really has none.", "With a U, an order of the d orbitals can distort a crystal far more than it really does."], "caution": "Some of these results are doubtful; see the notes after them.", "structure": {"cell": {"a": 6.36, "b": 10.989, "c": 13.83, "beta": 90.59}, "sites": [["Tl", "4a", 0, 0, 0], ["Mg", "4e", 0, 0.3331, 0.25], ["V", "4e", 0, 0.668, 0.25], ["Cl", "8f", 0.1233, 0.4946, 0.8519], ["Cl", "8f", 0.1786, 0.1896, 0.8509], ["Cl", "8f", 0.1938, 0.182, 0.3501]], "relaxed_in": "r²SCAN+U+rVV10 (U = 1 eV on V)", "starting_structure": "a calculated one from the Alexandria database"}, "values": {"curie_temperature_K": null}, "ground_state": {"method": "r²SCAN+U+rVV10", "program": "dft", "energy_above_hull_meV_per_atom": 27, "magnetic_order": "ferromagnetic", "kind_of_order_is_decided_in_this_method": false}, "notes_on_the_results": {"notes": ["The fit is too poor for any of the figures below to be given as a value. Such a misfit comes from couplings of more than two spins, from orbitals that are filled differently in different orders, or from longer couplings than could be fitted.", "They are fitted to E = −Σ J e·e over pairs of unit vectors, so a positive J favours parallel spins. There are 5 couplings, out to 7.9 Å, which take in those of longer bonds. Of the couplings, 2 are too small to tell from none, and taken as none. The fit misses the energies by 0.01 meV per spin, where those energies span 0.07 meV per spin. The spins are V 2.0 μB, by the orders' net moments.", "The chief couplings in meV, each with the first atom's number of such neighbours: V–V −0.01 (2 at 7.79 Å), +0.02 (2 at 7.84 Å), +0.01 (2 at 7.84 Å).", "All of one atom's couplings add up to: V +0.05 meV.", "Cooled in UppASD, the model ends in a spiral with a period of about 13 Å, 0.01 meV per spin below this order. That gain is 33.8% of the cooled state's energy. In that state the V–V pairs at 7.79 Å that are parallel in this order have a mean cosine of −0.90, and the V–V pairs at 7.84 Å that are parallel in this order have a mean cosine of +0.65. The gain is under twice what the fit misses its own energies by, so it doesn't show which state is really lower.", "In a classical Monte Carlo (UppASD) the cooled state orders at 0.14 K, against 0.27 K in mean field. That state isn't the collinear order that was calculated. The Curie–Weiss temperature is +0.18 K for these classical spins.", "The remaining notes are on the crystal's structure and ground state.", "The crystal's relaxation began in space group P-31c with 18 atoms in the primitive cell, and didn't keep that symmetry.", "The magnetic order is undecided, since the lowest states are too close to rank with confidence.", "The gap depends on the order: in r²SCAN+U+rVV10 and on the same k-points, another state, with opposed spins and no net moment, has a gap that is 0.16 eV wider."]}, "run_times": {"this_property": ["r²SCAN+U+rVV10 single point, 13 runs (spin-polarised): from 11 s (18 atoms, 24 k-points) to 56 s (36 atoms, 16 k-points) on 16 vCPUs (Intel Xeon), summing to 6.8 min.", "UppASD, classical Heisenberg Monte Carlo temperature scan with the model's ground state (2 spins and 6 couplings per cell, supercells of some thousands of spins): 19 s on 16 vCPUs (AMD EPYC).", "Together these used 1.9 vCPU-hours."]}}